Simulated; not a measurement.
{"property": "core-level binding energies and their shifts (XPS)", "surface": "bare Si(111), with adatoms and rest atoms (2×2)", "species": "pyridine (pyridine), adsorbed whole. Its N is bonded to 1 Si of the surface; 1 of its C is bonded to 1 Si of the surface.", "structure_from": "r²SCAN+rVV10 in our DFT code relaxed it, after a search with a learned potential. It's the lowest structure found in which the adsorbate stays whole, and its reactions, which may lead lower, weren't searched for. In that functional it lies at -1.43 eV from the clean slab and the free adsorbate.", "series": ["Core levels after adsorption of pyridine on Si(111), changing how the surface is ended"], "slab": "The slab was cut from the bulk crystal, with 3 bilayers, adatoms on T4 sites and an H-capped back. The lowest bilayer and its H are held. Here its cell has 75 Si, 17 H, 5 C and N in all, on 1.54 nm², which makes 0.65 of the added species per nm². The (2×2) pattern is a model of the real face's larger 7×7 reconstruction.", "definition": "A binding energy is the energy that takes one electron out of that atom's core shell, with the other electrons relaxed and the nuclei held, as in the main line of an X-ray photoelectron spectrum (XPS). It counts from the clean face's vacuum level, with the substrate's own lines held where they are on the clean face, as spectra are aligned in practice. A measured spectrum counts from the sample's Fermi level, and so lies several eV lower, so it's the distances between the lines here, the substrate's included, that compare with one. A shift is this line less the other, so that a positive one is a higher binding energy. Its initial-state part is the change in the depth of the shell's Kohn–Sham level without a hole, and its final-state part is the rest, which is negative where the hole is better screened. Satellites, multiplets and vibrations are left out.", "method": "Plane-wave PAW DFT in VASP 6.6.1, in r²SCAN, HSE06 and PBEsol, all on that one structure, with a cutoff of 450 eV, real-space projectors, Gaussian smearing of 0.05 eV, a shifted 2×2 mesh, and the Coulomb kernel cut off across the vacuum. The PAW files are Si_GW, H, C and N_GW. Each energy is the difference of two self-consistent total energies, with and without the hole (ΔSCF). The hole is spherical and has no spin, and the rest of the core is frozen. The runs have no spin. The electron leaves the slab. Our own classical correction turns the thin slab, with a hole in every cell, into a thick solid with one hole. It treats the hole as a charge in a layered dielectric (after Komsa and Pasquarello, Phys. Rev. Lett. 110, 095505, 2013), whose permittivity is the slab's own answer to a field in r²SCAN. With a hole the bands' fillings are held, with few or no empty bands, so VASP's warnings of too few bands and of their order are expected. The energy is minimised until a step gains under 3 meV, or for at most 16 steps (twice, if those still gain over 30), in PBEsol from the ground state's orbitals, and then in each other functional from the last one's. That aims at the state which grows out of the ground state, though where the hole pulls an empty level down, electrons can drift into it. HSE06 took one point of that mesh, plus r²SCAN's change from there to the whole mesh. Charges are Bader's, from critic2, and count the hole's own. They're only a rough guide to a shift, since a hole makes its atom's basin swell, and the border between two atoms of one element moves easily. So a species' gain of Bader electrons overstates what the hole draws from the slab, most of all where its atom is bonded to the surface. A bond here is a distance within about 0.4 Å of the sum of two covalent radii.", "scale": "The calculation gives only differences, so each functional is made to match one measured line of each element, which no shift depends on: N 1s at 405.52 eV in NH3 gas (as given by Jana and Herbert, 2023); C 1s at 290.84 eV in CH4 gas (as given by Wang and Chong, 2025); Si 2p3/2 at 107.1 eV in SiH4 gas (our estimate from the 107.3 eV that Ozaki et al., 2016 give for Si 2p, which we take for the doublet's centre).", "known_errors": "Our lab check was on bare and ended faces of Si, Ge, diamond and SiC, small organic molecules on Si and Ge, and bare III–V faces. r²SCAN missed 31 measured shifts between two lines of one element in one sample by 0.12 eV on average, or 25% of their mean size (HSE06 by 0.12 eV and PBEsol by 0.14 eV), and by 0.6 at most, and had the right sign in 24 of the 25 of 0.2 eV or more. It missed 6 distances between lines of unlike elements by 0.17 eV on average, or 0.06% (HSE06 by 0.16 eV and PBEsol by 0.24 eV), and by 0.3 at most. In a change of those from one species or surface to another it missed by 0.23 eV, or 25% of the changes' mean size. That met our own marks. On the molecules by which we chose the PAW files, r²SCAN's shifts differed on average from those of all-electron PySCF, whose whole core relaxes, by 0.04 eV for N (1%; 8 molecules; 0.02 eV in the final-state part alone), 0.05 eV for C (1%; 10 molecules; 0.03 eV in the final-state part alone) and 0.18 eV for Si (7%; 6 molecules; 0.11 eV in the final-state part alone). In tests on a few insulators and semiconductors, a line moved by 0.03 eV on average and 0.16 at most with the holes twice as far apart, at the same coverage (21 holes, in PBEsol); by 0.03 eV on average and 0.10 at most with a thicker slab (9 holes, in PBEsol); by 0.01 eV on average and 0.08 at most with a finer k-mesh (15 holes, in PBEsol); by 0.03 eV on average and 0.13 at most with a cutoff of 600 eV and exact projectors (9 holes, in r²SCAN). No shift of a surface species from a free molecule was checked against measurements, and such a one also has the error of the face's vacuum level. The lines are for this coverage, and include the field of the species in the other cells. In three PBEsol tests outside metals, a quarter of the coverage moved a line by 0.14 to 0.37 eV, or 14 to 27% of the species' change to the vacuum level. A line also depends on its structure: bonds 0.02 Å shorter moved one molecule's Hf 4f by 0.22 eV.", "substrate": {"about": "Its own lines are of a hole on one atom near the clean slab's middle, which is only 4 Å under its outermost atoms, moved by their initial-state shifts to the mean of that element's atoms there.", "binding_energy_eV": {"Si 2p3/2": {"r²SCAN": 104.08, "HSE06": 104.1, "PBEsol": 104.23}}, "electronic_permittivity_in_the_slab's_middle_in_r²SCAN": 14.7, "change_of_the_vacuum_level_from_the_clean_face's_in_r²SCAN_eV": -0.35}, "lines": [{"line": "N 1s", "atom": "N1", "which_is": "N in pyridine, bonded to 2 C, and to Si of the surface", "atoms_like_it_with_itself": 1, "bond_lengths_ang": {"C": [1.41, 1.41], "surface Si": [1.81]}, "height_over_the_clean_face's_outermost_heavy_atom_ang": 0.7, "binding_energy_eV": {"r²SCAN": 403.51, "HSE06": 403.44, "PBEsol": 403.61}, "shifts": [{"from": "free pyridine's N bonded to 2 C", "eV": {"r²SCAN": -1.07, "HSE06": -1.17, "PBEsol": -1.08}, "initial-state_part_in_r²SCAN_eV": 1.42, "final-state_part_in_r²SCAN_eV": -2.49}], "in_r²SCAN": {"bader_charge_without_and_with_the_hole_e": [-1.59, -1.37], "species'_gain_of_bader_electrons_with_the_hole": 0.42, "correction_for_the_hole's_images_already_included_eV": 1.98}}, {"line": "C 1s", "atom": "C2", "which_is": "C in pyridine, bonded to H and 2 C, and to Si of the surface", "atoms_like_it_with_itself": 1, "bond_lengths_ang": {"H": [1.09], "C": [1.49, 1.49], "surface Si": [2.04]}, "height_over_the_clean_face's_outermost_heavy_atom_ang": 2.0, "binding_energy_eV": {"r²SCAN": 289.12, "HSE06": 289.11, "PBEsol": 289.2}, "shifts": [{"from": "free pyridine's C bonded to H and 2 C (the one at 291.01 eV in r²SCAN, 1.39 and 1.39 Å from its heavy neighbours)", "eV": {"r²SCAN": -1.89, "HSE06": -1.96, "PBEsol": -1.88}, "initial-state_part_in_r²SCAN_eV": 0.46, "final-state_part_in_r²SCAN_eV": -2.35}], "in_r²SCAN": {"bader_charge_without_and_with_the_hole_e": [-0.41, -1.31], "species'_gain_of_bader_electrons_with_the_hole": 0.48, "correction_for_the_hole's_images_already_included_eV": 2.07}}, {"line": "C 1s", "atom": "C3", "which_is": "C in pyridine, bonded to H, C and N", "atoms_like_it_with_itself": 2, "bond_lengths_ang": {"H": [1.08], "C": [1.34], "N": [1.41]}, "height_over_the_clean_face's_outermost_heavy_atom_ang": 1.2, "doubt": "Its energy was slow to settle, probably as electrons drifted into a level that the hole pulls down. So every functional's value may include some or all of that transfer, and a measured line may be split, or lie higher. ", "binding_energy_eV": {"r²SCAN": 289.64, "HSE06": 289.66, "PBEsol": 289.67}, "shifts": [{"from": "free pyridine's C bonded to H, N and C", "eV": {"r²SCAN": -1.69, "HSE06": -1.74, "PBEsol": -1.73}, "initial-state_part_in_r²SCAN_eV": 0.54, "final-state_part_in_r²SCAN_eV": -2.23}], "in_r²SCAN": {"bader_charge_without_and_with_the_hole_e": [0.3, -0.85], "species'_gain_of_bader_electrons_with_the_hole": 0.41, "correction_for_the_hole's_images_already_included_eV": 2.03}}, {"line": "C 1s", "atom": "C4", "which_is": "C in pyridine, bonded to H and 2 C", "atoms_like_it_with_itself": 2, "bond_lengths_ang": {"H": [1.08], "C": [1.34, 1.49]}, "height_over_the_clean_face's_outermost_heavy_atom_ang": 1.9, "binding_energy_eV": {"r²SCAN": 288.86, "HSE06": 288.86, "PBEsol": 288.94}, "shifts": [{"from": "free pyridine's C bonded to H and 2 C (the mean of 2 such atoms, at 290.70 eV in r²SCAN)", "eV": {"r²SCAN": -1.84, "HSE06": -1.89, "PBEsol": -1.87}, "initial-state_part_in_r²SCAN_eV": 0.38, "final-state_part_in_r²SCAN_eV": -2.22}], "in_r²SCAN": {"bader_charge_without_and_with_the_hole_e": [0.02, -1.22], "species'_gain_of_bader_electrons_with_the_hole": 0.39, "correction_for_the_hole's_images_already_included_eV": 2.08}}, {"line": "Si 2p3/2", "atom": "Si5", "which_is": "surface Si bonded to 3 Si, and to N of the species", "atoms_like_it_with_itself": 1, "bond_lengths_ang": {"Si": [2.35, 2.35, 2.37], "species N": [1.81]}, "height_over_the_clean_face's_outermost_heavy_atom_ang": -1.1, "binding_energy_eV": {"r²SCAN": 104.82, "HSE06": 104.86, "PBEsol": 104.89}, "shifts": [{"from": "the substrate's own line", "eV": {"r²SCAN": 0.74, "HSE06": 0.76, "PBEsol": 0.66}, "initial-state_part_in_r²SCAN_eV": 0.52, "final-state_part_in_r²SCAN_eV": 0.22}], "in_r²SCAN": {"bader_charge_without_and_with_the_hole_e": [0.72, -0.48], "correction_for_the_hole's_images_already_included_eV": 1.8}}, {"line": "Si 2p3/2", "atom": "Si6", "which_is": "surface Si bonded to 2 Si, and to C of the species", "atoms_like_it_with_itself": 1, "bond_lengths_ang": {"Si": [2.44, 2.44], "species C": [2.04]}, "height_over_the_clean_face's_outermost_heavy_atom_ang": 0.3, "binding_energy_eV": {"r²SCAN": 104.37, "HSE06": 104.44, "PBEsol": 104.5}, "shifts": [{"from": "the substrate's own line", "eV": {"r²SCAN": 0.29, "HSE06": 0.33, "PBEsol": 0.28}, "initial-state_part_in_r²SCAN_eV": 0.43, "final-state_part_in_r²SCAN_eV": -0.14}], "in_r²SCAN": {"bader_charge_without_and_with_the_hole_e": [0.63, -0.42], "correction_for_the_hole's_images_already_included_eV": 1.83}}], "agreement_of_the_functionals": {"shifts_whose_sign_they_agree_on": 6, "shifts_whose_sign_they_disagree_on": 0, "their_mean_span": "0.07 eV, or 6% of the shifts' mean size"}, "clean_face's_top_atoms'_binding_energies_in_r²SCAN_eV": ["Si bonded to 4 Si, 0.0 Å deep: 104.58", "Si bonded to 3 Si, 0.7 Å deep: 103.16", "Si bonded to 4 Si, 1.3 Å deep: 104.15", "Si bonded to 4 Si, 1.8 Å deep: 104.14"], "structure": {"about": "In Å, with z along the outward normal. The atoms with lines are numbered, and the rest of the species and the slab's nearest atoms follow.", "cell_ang": [[13.315, 0.0, 0.0], [-6.657, 11.531, 0.0], [0.0, 0.0, 23.0]], "atoms": ["N1 0.00 0.00 0.00", "C2 1.28 2.22 1.28", "C3 1.29 -0.13 0.55", "C4 1.90 0.87 1.21", "Si5 -0.22 -0.38 -1.75", "Si6 1.83 3.17 -0.44", "C -0.20 2.08 1.21", "C -0.76 1.05 0.55", "H 1.62 2.81 2.13", "H -0.83 2.83 1.66", "H -1.83 0.95 0.44", "H 1.74 -1.11 0.44", "H 2.87 0.69 1.66", "Si 1.97 -0.43 -2.59", "Si -1.36 1.49 -2.59", "Si -1.35 -2.34 -2.46", "Si -0.09 3.40 -1.93", "Si 2.99 1.63 -1.93", "Si 2.95 5.11 -1.81", "Si 1.97 3.40 -3.10", "Si -3.68 1.37 -1.99", "Si 3.03 -2.50 -1.99", "Si 1.98 -4.32 -0.68", "Si -4.73 -0.44 -0.68"]}, "run_times": ["the ground state of a slab in VASP, in PBEsol and then r²SCAN, with its answer to a field (98 atoms): 514 s on 16 vCPUs (AMD EPYC).", "the ground state of a slab in VASP, in PBEsol and then r²SCAN and then HSE06 (98 atoms): 739 s on 16 vCPUs (Intel Xeon).", "a core hole of a slab in VASP, in PBEsol and then r²SCAN, 6 runs (98 atoms): 359 to 589 s each on 16 vCPUs (AMD EPYC, Intel Xeon).", "a core hole of a slab in VASP, in PBEsol and then r²SCAN and then HSE06, 6 runs (98 atoms): 574 to 1,052 s each on 16 vCPUs (AMD EPYC, Intel Xeon)."]}